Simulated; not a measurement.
{"formula": "Ba2YTe3", "space_group": "C2/m", "property": "orbital make-up of the electronic states", "method": {"name": "r²SCAN+rVV10, with Löwdin's projections of the states", "program": "our DFT code", "known_error": "In our tests on 61 crystals, our DFT code and VASP agreed within 0.05 eV on a centre and 1 point on a share nine times in ten, but another choice of orbitals often changes a share by 10 to 60% of itself, and typically moves a centre by 0.1 eV, or by 0.3 for an early metal's d and 0.7 for a metal's p."}, "notes": ["Our DFT code projects the states on free atoms' orbitals, made orthogonal by Löwdin's method, and our own script averages over energy, so counts and shares are approximate.", "A shell's centre is the mean energy of the middle 80% of its filled states, over all its element's atoms, and its marks are the means around their 10% and 90% points. Its count includes its share of the bonds, so a formally empty shell has one too.", "Energies are from the Fermi level, and states are counted down to −17 eV. A shell may have gaps between its marks, so its centre is a mean and needn't be a level. Weight in a distant band can pull a mark far out, and the centre too.", "Densities of states are of both spins, and are converged to about 5%, except beside narrow peaks and in dips. Those at the Fermi level are averaged over about 0.1 eV, so beside a steep edge they take in its tail.", "The rest of the states lies in shells that aren't named, such as most elements' outer s, or in no orbital, as between the atoms. Most metals' empty p shells aren't projected on, so their neighbours' counts and shares take in part of that weight.", "The empty d shell of Ba is projected on for the shares, and not for the counts.", "The d shells of Ba and Y are wide enough to take in part of the neighbours' states, so their weight in the filled states and at the Fermi level can be too high.", "These states are calculated without spin–orbit coupling, which would split Ba 5p and Te 5p."], "values": {"filled_shells": {"Ba 5p": {"electrons_per_atom": 6.0, "centre_eV": -14.7, "lower_mark_eV": -15.0, "upper_mark_eV": -13.8}, "Y 4d": {"electrons_per_atom": 2.0, "centre_eV": null, "lower_mark_eV": null, "upper_mark_eV": -0.2}, "Te 5s": {"electrons_per_atom": 1.8, "centre_eV": -11.99, "lower_mark_eV": -13.1, "upper_mark_eV": -11.7}, "Te 5p": {"electrons_per_atom": 5.1, "centre_eV": -3.7, "lower_mark_eV": -4.7, "upper_mark_eV": -2.9}}, "states_at_the_fermi_level_per_eV_per_atom": 0.36, "mean_states_per_eV_per_atom_in_ranges_from_the_fermi_level": {"−1.5 to 0 eV": 0.11, "−0.3 to 0 eV": 0.31, "0 to 0.3 eV": 0.48, "0 to 1.5 eV": 0.74}, "shares_at_the_fermi_level_percent": {"Ba 5d": 46, "Y 4d": 41, "Te 5p": 7, "the rest": 6}, "states_at_the_fermi_level_per_eV_per_atom_of_its_element": {"Ba 5d": 0.5, "Y 4d": 0.89, "Te 5s": 0.002, "Te 5p": 0.048}}, "structure": {"cell": {"a": 8.134, "b": 14.076, "c": 8.263, "beta": 109.23}, "sites": [["Ba", "2a", 0, 0, 0], ["Ba", "2d", 0, 0.5, 0.5], ["Ba", "4g", 0, 0.3414, 0], ["Y", "4h", 0, 0.1685, 0.5], ["Te", "4i", 0.2177, 0, 0.7192], ["Te", "8j", 0.2461, 0.1776, 0.2727]], "relaxed_in": "r²SCAN+rVV10", "starting_structure": "a calculated one from the Alexandria database"}, "ground_state": {"method": "r²SCAN+rVV10", "program": "our DFT code", "energy_above_hull_meV_per_atom": 42, "magnetic_order": "none"}, "notes_on_the_results": {"notes": ["Part of Y 4d lies far down, among the s bands, which pull its lower mark down to −9.2 eV, and can pull its centre too, which comes out at −3.49 eV, so neither is given as a value.", "Within 1.5 eV of the Fermi level the density of states, per eV and atom and averaged over about 0.1 eV, is highest (1.05) at +1.40 eV. Unaveraged, it is under 0.002, as in a gap or a very light band, from about −2.34 to −0.84 eV."]}, "run_times": {"this_property": ["Our DFT code, r²SCAN+rVV10 single point with density of states, 2 runs (12 atoms, 180 k-points, 900-point k-mesh for the density of states): 87 s to 1.9 min each on 16 vCPUs (AMD EPYC).", "Of these, the runs added for the analysis of the shells (methods run: r²SCAN+rVV10) used 23 vCPU-minutes.", "Of these, the runs added for the analysis of the Fermi level (methods run: r²SCAN+rVV10) used 30 vCPU-minutes.", "A calculation may also rest on runs that weren't added for it."]}}